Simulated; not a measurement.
{"formula": "SrMgB2O5", "space_group": "P2_1/c", "property": "point defect", "of": {"defect": "O vacancy", "site": ["O", "4e", 0.1514, 0.6226, 0.8699]}, "method": {"name": "DD-RSH-CAM supercell at one k-point, with the atoms held where r²SCAN left them after a search in PBEsol, and corrected for its size", "program": "VASP 6.6.1, with our DFT code for the band gap and the permittivities, and pydefect 0.10.1 for the correction", "known_error": "Seven anion vacancies' levels were 0.2 eV from measured ones on average."}, "notes": ["Only the nearest neighbours are listed, so longer bonds may be left out.", "The remaining notes are on the crystal's structure and ground state.", "The gap in r²SCAN is typically 20 to 30% too narrow, by our tests."], "caution": "Some of these results are doubtful; see the notes after them.", "values": {"host_band_gap_eV": 8.99, "stable_charges": [2, 0, -1, -2], "transition_levels": [{"charges": "+2/0", "above_valence_band_eV": 5.22, "below_conduction_band_eV": 3.77}, {"charges": "0/-1", "above_valence_band_eV": 8.07, "below_conduction_band_eV": 0.92}, {"charges": "-1/-2", "above_valence_band_eV": 8.11, "below_conduction_band_eV": 0.87}]}, "structure": {"cell": {"a": 6.466, "b": 5.333, "c": 12.036, "beta": 102.59}, "sites": [["Sr", "4e", 0.1852, 0.1097, 0.1905], ["Mg", "4e", 0.347, 0.5857, 0.3945], ["B", "4e", 0.183, 0.0904, 0.4325], ["B", "4e", 0.3558, 0.6334, 0.1172], ["O", "4e", 0.1281, 0.1817, 0.8845], ["O", "4e", 0.1514, 0.6226, 0.8699], ["O", "4e", 0.2849, 0.082, 0.5493], ["O", "4e", 0.3774, 0.6036, 0.2303], ["O", "4e", 0.3978, 0.6493, 0.5666]], "relaxed_in": "r²SCAN", "starting_structure": "a calculated one from the Materials Project"}, "ground_state": {"method": "r²SCAN", "program": "our DFT code", "energy_above_hull_meV_per_atom": 0, "magnetic_order": "none"}, "notes_on_the_results": {"notes": ["Charges from +2 to −2 were calculated, in a supercell of 144 atoms whose images lie 12.4 Å apart. There, at one mean-value k-point, away from Γ, VASP relaxed twelve defect structures with PBEsol, and then, with r²SCAN, the best at each charge that the defect held. A relaxation stops, often at its first step in the second functional, once it is predicted to gain under 4 meV more in the first or 8 meV in the second, and that gain is counted. One that runs out of steps may have up to 50 meV left. The size correction (after Kumagai and Oba) uses a static permittivity of 6.9 to 9.0 by axis. Of three sites it is on the one that is lowest at a charge of +2, by 0.92 and 0.95 eV in PBEsol. Its other charges were started only there, and on another site its levels may differ. Of the five sites that O has, only three were calculated.", "VASP then ran DD-RSH-CAM on five of the defect's structures and on the perfect cell, with the atoms held. Those are the states that were stable in r²SCAN or might become so, and the hybrid hasn't tested any other charge. The valence-band top is the perfect cell's highest level, moved by r²SCAN's step from its k-point to the true top, and the gap of 9.0 eV is DD-RSH-CAM's by our DFT code. DD-RSH-CAM's share of exact exchange falls from 100% at short range to 36% at long range, which is the inverse of the crystal's electronic permittivity, and is half way between at 0.3 Å.", "As the Fermi level rises through the gap, the defect's charge goes from +2 to 0, then −1, then −2. (+2/0) lies 5.22 eV above the valence-band top and 3.77 eV below the conduction-band bottom. It takes more than one electron at once (negative U), and there the charge +1 lies 0.31 eV higher. (0/−1) lies 8.07 eV above the valence-band top and 0.92 eV below the conduction-band bottom. (−1/−2) lies 8.11 eV above the valence-band top and 0.87 eV below the conduction-band bottom.", "Counting from the valence-band top, the study from r²SCAN's energies, in HSE06's gap of 6.6 eV, has (+2/0) at 3.37 eV; (0/−1) at 6.11 eV; (−1/−2) at 6.31 eV. That puts (+2/0) 3.26 eV, (0/−1) 0.51 eV and (−1/−2) 0.32 eV below HSE06's conduction-band bottom.", "At a charge of +2, one B atom nearby moves 1.1 Å away from the site, and then has 3 O at 1.32 to 1.48 Å. At a charge of 0, its nearest B (at first 1.35 Å away) moves about 0.15 Å inwards. At a charge of −1, with one unpaired electron and 62% of the atoms' spin on two B and one O, its nearest B (at first 1.35 Å away) moves about 0.1 Å outwards. At a charge of −2, its nearest B (at first 1.35 Å away) moves about 0.05 Å outwards.", "At a charge of 0, DD-RSH-CAM leaves a force of 0.8 eV/Å, net of any in the perfect cell, on an atom, so that state might gain up to some tenths of an eV by relaxing.", "The charge −1 is stable by only 0.02 eV, which is within this method's error, so it may not be stable at all. In the study in r²SCAN, the last electron at a charge of −1 and −2 is bound hardly more deeply, if at all, than one that traps itself in the perfect crystal, which gains 0.75 eV with its self-interaction avoided. So it may belong or pass to the host, and those charges may not be stable. In our tests on nine oxides of Zn, Cd or main-group metals, DD-RSH-CAM's gap was always wider than the measured one, by 0.7 eV on average. So this gap may be too wide, and levels may lie nearer one edge or both than is given."]}, "run_times": {"this_property": ["Our DFT code, r²SCAN DFPT permittivity and Born charges with their ground state (36 atoms, 24 k-points, further k-points of its own for the field's response): 32 s on 16 vCPUs (AMD EPYC).", "Our DFT code, RPA@r²SCAN dielectric matrix at one q-point with its ground state (36 atoms, 2 k-points, 1,690 empty bands, 150 eV screening cutoff): 56 s on 16 vCPUs (AMD EPYC).", "Our DFT code, DD-RSH-CAM single point (36 atoms, 12 k-points): 70 s on 16 vCPUs (AMD EPYC).", "Our DFT code, DD-RSH-CAM's screened stand-in single point with band energies (36 atoms, 12 k-points, bands at 2 k-points): 2.0 min on 16 vCPUs (AMD EPYC).", "Our DFT code, r²SCAN single point (36 atoms, 24 k-points): 11 s on 4 vCPUs (AMD EPYC).", "Our DFT code, HSE06 single point with band energies (36 atoms, 12 k-points, bands at 2 k-points): 89 s on 16 vCPUs (AMD EPYC).", "Our DFT code, r²SCAN single point with band energies (36 atoms, 60 k-points, bands at 4 k-points): 10 s on 16 vCPUs (AMD EPYC).", "Our DFT code, r²SCAN DFPT Γ-point phonons, permittivity and Born charges with their ground state (36 atoms, 24 k-points, further k-points of its own for the field's response): 1.8 min on 16 vCPUs (AMD EPYC).", "pydefect, finite-size charge corrections, 18 runs: 2 to 3 s each on 4 vCPUs (AMD EPYC), summing to 49 s.", "Its runs, timed or not, include those on the perfect crystal, and the semilocal search for the defect's structures."]}}